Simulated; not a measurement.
{"formula": "ZnIn2S4", "space_group": "P6_3mc", "property": "electronic permittivity and Born charges", "method": {"name": "HSE06 perturbation theory, with the ions held, on the structure from r²SCAN+rVV10", "program": "dft", "known_error": "In our tests of HSE06 on 19 crystals without moments, the electronic permittivity was typically 2% from the measured one, and at worst 35% too low."}, "notes": ["The indices and the reflectance, at normal incidence, hold well below the gap and above the vibrations, and the polarisability is by Clausius and Mossotti's relation. A single permittivity is a mean over directions, and the single index and the reflectance follow from the mean electronic permittivity. The principal indices are listed lowest first, and the birefringence is their spread.", "Tensors have x along a and y in the plane of a and b, and a Born tensor is that of the atom at its site's listed position, with a row for each direction of the field. An element's sites are numbered in the structure's order.", "The structure's stability wasn't tested in HSE06.", "The remaining notes are on the crystal's structure and ground state.", "A real form can lie above another if it is made at high pressure or temperature. DFT can also misrank two forms, as r²SCAN puts rutile above anatase, and hcp Co above bcc."], "caution": "Some of these results are doubtful; see the notes after them.", "values": {"electronic_permittivity": 6.2, "refractive_index": 2.49, "principal_refractive_indices": [2.476, 2.476, 2.52], "birefringence": 0.044, "reflectance_below_the_gap": 0.182, "electronic_polarisability_Å3_per_formula_unit": 24.1, "electronic_permittivity_tensor": [[6.13, 0, 0], [0, 6.13, 0], [0, 0, 6.35]], "born_charges_e": [{"site": "Zn", "mean": 2.12, "tensor": [[2.12, 0, 0], [0, 2.12, 0], [0, 0, 2.11]]}, {"site": "In1", "mean": 3.37, "tensor": [[3.95, 0, 0], [0, 3.95, 0], [0, 0, 2.21]]}, {"site": "In2", "mean": 2.77, "tensor": [[2.79, 0, 0], [0, 2.79, 0], [0, 0, 2.73]]}, {"site": "S1", "mean": -2.13, "tensor": [[-2.3, 0, 0], [0, -2.3, 0], [0, 0, -1.79]]}, {"site": "S2", "mean": -1.69, "tensor": [[-2.24, 0, 0], [0, -2.24, 0], [0, 0, -0.59]]}, {"site": "S3", "mean": -2.22, "tensor": [[-2.02, 0, 0], [0, -2.02, 0], [0, 0, -2.62]]}, {"site": "S4", "mean": -2.22, "tensor": [[-2.3, 0, 0], [0, -2.3, 0], [0, 0, -2.04]]}]}, "measured": ["Measured on ZnIn2S4 (phase not stated): electronic permittivity 6 (in the basal plane, 300 K, uniaxial (non-spinel) modification, infrared).", "Measured on ZnIn2S4 (R3m): refractive index 2.5 (single crystal, at 480 nm, interference fringes at 10 micrometre wavelength)."], "structure": {"cell": {"a": 3.875, "c": 24.458}, "sites": [["Zn", "2a", 0, 0, 0], ["In", "2b", "1/3", "2/3", 0.1562], ["In", "2b", "1/3", "2/3", 0.8187], ["S", "2a", 0, 0, 0.1051], ["S", "2a", 0, 0, 0.3619], ["S", "2b", "1/3", "2/3", 0.7189], ["S", "2b", "1/3", "2/3", 0.9791]], "relaxed_in": "r²SCAN+rVV10", "starting_structure": "a measured one from the Crystallography Open Database"}, "ground_state": {"method": "r²SCAN+rVV10", "program": "dft", "energy_above_hull_meV_per_atom": 79, "magnetic_order": "none"}, "notes_on_the_results": {"notes": ["The DFT code puts the error of ε∞ from its k-points at 0.12, or 1.9% of its mean, which is within the 5% that we allow.", "Where the gap without exact exchange is narrow or closed, as it is here, HSE06's electronic permittivity can be far off.", "The remaining notes are on the crystal's structure and ground state.", "The crystal's relaxation moved far from the starting structure.", "The crystal lies 79 meV per atom above another structure of this formula, one from the Materials Project in space group Fd-3m.", "At its size, the gap in r²SCAN+rVV10 is typically 20 to 40% too narrow, by our tests, and can be under half the real one."]}, "run_times": {"this_property": ["HSE06 single point (14 atoms, 36 k-points): 16 s on 16 vCPUs (AMD EPYC).", "HSE06 DFPT permittivity and Born charges with their ground state (14 atoms, 36 k-points, 288-point k-mesh for the field's response in a reduced basis, 9-point k-mesh for the exact exchange in that response): 36 min on 32 vCPUs (Intel Xeon).", "Together these used 19 vCPU-hours."]}}